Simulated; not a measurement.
{"formula": "Rh2FeSn", "space_group": "Fm-3m", "property": "altermagnetism and spin splitting", "method": {"name": "r²SCAN", "program": "dft", "known_error": "Its classing of a given order agreed with a second analysis for all 137 antiferromagnets in our tests, so it is as sure as the calculated order and structure."}, "notes": ["In the calculated order, spins are opposed in half of the Fe–Fe pairs at 4.39 Å and in all at 6.22 Å. The real crystal's pattern can be another.", "The values leave out spin–orbit coupling.", "The remaining notes are on the crystal's structure and ground state.", "r²SCAN puts the magnetic metals Cr, Fe and Co too low in energy beside many of their compounds, so one that has been made can seem unstable, most of all where that element is among its competing phases.", "r²SCAN can give a metal moments that are too large, or that the real one lacks, and can choose the wrong order."], "caution": "The crystal's structure or ground state is in some doubt; see the notes after the results.", "values": {"is_altermagnet": false, "largest_spin_moment_within_a_sphere_μB": 3.37}, "structure": {"cell": {"a": 6.215}, "sites": [["Rh", "8c", 0.25, 0.25, 0.25], ["Fe", "4a", 0, 0, 0], ["Sn", "4b", 0.5, 0.5, 0.5]], "relaxed_in": "r²SCAN", "starting_structure": "a calculated one from the Materials Project"}, "ground_state": {"method": "r²SCAN", "program": "dft", "energy_above_hull_meV_per_atom": 53, "magnetic_order": "antiferromagnetic"}, "notes_on_the_results": {"notes": ["It isn't an altermagnet, since a translation takes one spin's atoms to the other's, which makes the two spins' bands the same at every k-point. None of the orders that were searched is one.", "The remaining notes are on the crystal's structure and ground state.", "The crystal lies 53 meV per atom above another structure of this formula, one from the Materials Project in space group I4/mmm.", "In its magnetic order, a distortion strains the crystal by up to 1.0% and shifts atoms by up to 0.04 Å, which is averaged out in the structure that is given."]}}